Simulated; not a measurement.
{"material": "amorphous Ta₀.₇Er₀.₃O₂.₂ on 4H-SiC", "family": "amorphous insulators on GaN and silicon carbide", "design": {"channel": "4H-SiC", "host": "Ta", "guest": "Er", "share": 0.3, "nitrogen": 0}, "what": "one periodic stack of amorphous Ta₀.₇Er₀.₃O₂.₂ and 4H-SiC(0001), with two interfaces", "formula": "Er9Ta21C120H24O78Si120", "method": "Quenched from the melt with the learned potential PET-MAD, and partly relaxed in r²SCAN (our DFT code) with the channel's inner planes held. The barriers use this stack's line-up, HSE06 edges for the channel, and dielectric-dependent PBE0 edges for the vibrating glass. The channel is two mirrored halves, whose backs are capped with hydrogen and face each other across a gap.", "check_against_measurements": {"summary": "Barriers for holes were compared with 18 photoemission values from three groups, mostly of simple oxides on GaN. A change of insulator within one group's values was 0.63 eV off, against 1.03 eV for predicting no change, but among the metal oxides alone it was hardly better than predicting no change. Barriers for electrons failed the same check (1.6 eV off, no better than no change), and oxynitrides, the interface's own dipole and the other properties are unchecked.", "properties": {"barrier for holes": {"bar": "missed, with an error in a change of 0.63 eV, where 0.5 was allowed and predicting no change gives 1.03", "least_change_taken_as_resolved": "0.65 eV"}}, "failed": {"barrier for electrons": "an error in a change of 1.63 eV, against a bar of 0.50 and 1.60 for predicting no change"}}, "known_limit": "Against 12 measured cases on GaN and SiC, ten of this method's conduction edges were within about 0.8 eV, as often high as low. MgO's was about 3 eV too low, and that of an oxide of Al and Ti 1.5 eV too high. So a change in the barrier for electrons between insulators was no better than predicting none. Where our DFT code holds a lanthanide's 4f shell in the core, it uses pslibrary's PAW files with an added f projector. That projector was set by agreement with VASP, so a repeat in VASP isn't wholly independent.", "caveats": ["The learned potential treated Er as Y. DFT has Er with its 4f shell in the core, so the edges leave out any 4f levels.", "By our own rule, a cell is partly crystallised if its cations' strongest Bragg peak is over half a perfect crystal's. Glassy ones have 0.15 to 0.4 of it, and some lie between.", "The hybrid's gaps of these glasses can miss those of real films by about 2 eV either way. Silica's is 9.9 eV against a measured 8.9 (Afanas'ev and Stesmans, 2000), and MgO's barriers on GaN are 2.3 eV for holes and 0.1 for electrons, against a measured 1.2 and 2.8 (Supardan and colleagues, 2019)."], "quench_ps": 13.8, "partly_crystallised": false, "strongest_bragg_peak_of_the_cations": 0.257, "barriers_ev": {"electrons": 0.083, "holes": 2.372}, "r2scan_gap_at_one_k_point_ev": 2.251, "largest_force_left_ev_angstrom": 0.071, "structure_from_learned_potential": {"lattice_angstrom": [[9.228, 5.328, 0.0], [-9.228, 5.328, 0.0], [0.0, 0.0, 44.463]], "sites_fractional": [["Si", 0.9942, 0.4943, 0.6194], ["Si", 0.1634, 0.8326, 0.617], ["Si", 0.9954, 0.0013, 0.6168], ["Si", 0.1644, 0.3333, 0.6165], ["Si", 0.3334, 0.6696, 0.618], ["Si", 0.3303, 0.1669, 0.6173], ["Si", 0.4941, 0.4992, 0.6143], ["Si", 0.6608, 0.8354, 0.616], ["Si", 0.4945, 0.0002, 0.6159], ["Si", 0.6612, 0.3358, 0.617], ["Si", 0.8317, 0.669, 0.6178], ["Si", 0.8309, 0.1663, 0.6146], ["C", 0.1629, 0.6636, 0.6043], ["C", 0.3297, 0.0009, 0.6024], ["C", 0.1642, 0.1657, 0.6028], ["C", 0.3298, 0.5027, 0.6021], ["C", 0.4958, 0.8343, 0.6018], ["C", 0.4957, 0.3322, 0.6017], ["C", 0.6645, 0.6685, 0.6031], ["C", 0.8293, 0.9985, 0.6017], ["C", 0.663, 0.1686, 0.6029], ["C", 0.831, 0.5011, 0.6039], ["C", 0.9968, 0.8343, 0.603], ["C", 0.9974, 0.3331, 0.602], ["Si", 0.1659, 0.6655, 0.5608], ["Si", 0.3326, 0.0003, 0.5599], ["Si", 0.1663, 0.1662, 0.5601], ["Si", 0.3323, 0.5008, 0.5598], ["Si", 0.4989, 0.8332, 0.5596], ["Si", 0.4991, 0.3325, 0.5596], ["Si", 0.6668, 0.6673, 0.56], ["Si", 0.8328, 0.9995, 0.5595], ["Si", 0.6659, 0.1672, 0.5599], ["Si", 0.8334, 0.5004, 0.5606], ["Si", 0.9994, 0.8334, 0.5602], ["Si", 0.9999, 0.3339, 0.5599], ["C", 0.1667, 0.5, 0.5457], ["C", 0.3333, 0.8333, 0.5457], ["C", 0.1667, 1.0, 0.5457], ["C", 0.3333, 0.3333, 0.5457], ["C", 0.5, 0.6667, 0.5457], ["C", 0.5, 0.1667, 0.5457], ["C", 0.6667, 0.5, 0.5457], ["C", 0.8333, 0.8333, 0.5457], ["C", 0.6667, 1.0, 0.5457], ["C", 0.8333, 0.3333, 0.5457], ["C", 0.0, 0.6667, 0.5457], ["C", 0.0, 0.1667, 0.5457], ["Si", 0.1667, 0.5, 0.5031], ["Si", 0.3333, 0.8333, 0.5031], ["Si", 0.1667, 1.0, 0.5031], ["Si", 0.3333, 0.3333, 0.5031], ["Si", 0.5, 0.6667, 0.5031], ["Si", 0.5, 0.1667, 0.5031], ["Si", 0.6667, 0.5, 0.5031], ["Si", 0.8333, 0.8333, 0.5031], ["Si", 0.6667, 1.0, 0.5031], ["Si", 0.8333, 0.3333, 0.5031], ["Si", 0.0, 0.6667, 0.5031], ["Si", 0.0, 0.1667, 0.5031], ["C", 0.1667, 0.6667, 0.4889], ["C", 0.3333, 0.0, 0.4889], ["C", 0.1667, 0.1667, 0.4889], ["C", 0.3333, 0.5, 0.4889], ["C", 0.5, 0.8333, 0.4889], ["C", 0.5, 0.3333, 0.4889], ["C", 0.6667, 0.6667, 0.4889], ["C", 0.8333, 0.0, 0.4889], ["C", 0.6667, 0.1667, 0.4889], ["C", 0.8333, 0.5, 0.4889], ["C", 0.0, 0.8333, 0.4889], ["C", 0.0, 0.3333, 0.4889], ["Si", 0.1667, 0.6667, 0.4464], ["Si", 0.3333, 0.0, 0.4464], ["Si", 0.1667, 0.1667, 0.4464], ["Si", 0.3333, 0.5, 0.4464], ["Si", 0.5, 0.8333, 0.4464], ["Si", 0.5, 0.3333, 0.4464], ["Si", 0.6667, 0.6667, 0.4464], ["Si", 0.8333, 0.0, 0.4464], ["Si", 0.6667, 0.1667, 0.4464], ["Si", 0.8333, 0.5, 0.4464], ["Si", 0.0, 0.8333, 0.4464], ["Si", 0.0, 0.3333, 0.4464], ["C", 1.0, 0.5, 0.4324], ["C", 0.1667, 0.8333, 0.4324], ["C", 0.0, 0.0, 0.4324], ["C", 0.1667, 0.3333, 0.4324], ["C", 0.3333, 0.6667, 0.4324], ["C", 0.3333, 0.1667, 0.4324], ["C", 0.5, 0.5, 0.4324], ["C", 0.6667, 0.8333, 0.4324], ["C", 0.5, 1.0, 0.4324], ["C", 0.6667, 0.3333, 0.4324], ["C", 0.8333, 0.6667, 0.4324], ["C", 0.8333, 0.1667, 0.4324], ["Si", 1.0, 0.5, 0.3898], ["Si", 0.1667, 0.8333, 0.3898], ["Si", 0.0, 0.0, 0.3898], ["Si", 0.1667, 0.3333, 0.3898], ["Si", 0.3333, 0.6667, 0.3898], ["Si", 0.3333, 0.1667, 0.3898], ["Si", 0.5, 0.5, 0.3898], ["Si", 0.6667, 0.8333, 0.3898], ["Si", 0.5, 1.0, 0.3898], ["Si", 0.6667, 0.3333, 0.3898], ["Si", 0.8333, 0.6667, 0.3898], ["Si", 0.8333, 0.1667, 0.3898], ["C", 0.1667, 0.6667, 0.3756], ["C", 0.3333, 0.0, 0.3756], ["C", 0.1667, 0.1667, 0.3756], ["C", 0.3333, 0.5, 0.3756], ["C", 0.5, 0.8333, 0.3756], ["C", 0.5, 0.3333, 0.3756], ["C", 0.6667, 0.6667, 0.3756], ["C", 0.8333, 0.0, 0.3756], ["C", 0.6667, 0.1667, 0.3756], ["C", 0.8333, 0.5, 0.3756], ["C", 0.0, 0.8333, 0.3756], ["C", 0.0, 0.3333, 0.3756], ["H", 0.1667, 0.6667, 0.3516], ["H", 0.3333, 0.0, 0.3516], ["H", 0.1667, 0.1667, 0.3516], ["H", 0.3333, 0.5, 0.3516], ["H", 0.5, 0.8333, 0.3516], ["H", 0.5, 0.3333, 0.3516], ["H", 0.6667, 0.6667, 0.3516], ["H", 0.8333, 0.0, 0.3516], ["H", 0.6667, 0.1667, 0.3516], ["H", 0.8333, 0.5, 0.3516], ["H", 0.0, 0.8333, 0.3516], ["H", 0.0, 0.3333, 0.3516], ["Si", 0.998, 0.4995, 0.9992], ["Si", 0.1695, 0.8394, 0.9985], ["Si", 0.003, 0.0002, 0.9995], ["Si", 0.1684, 0.3342, 0.9991], ["Si", 0.3362, 0.6661, 0.9982], ["Si", 0.3412, 0.1754, 0.9981], ["Si", 0.5041, 0.5036, 0.0025], ["Si", 0.672, 0.8396, 0.0009], ["Si", 0.505, 0.0005, 0.0005], ["Si", 0.6693, 0.3383, 0.001], ["Si", 0.8383, 0.6708, 0.0006], ["Si", 0.8343, 0.1675, 0.0003], ["C", 0.1684, 0.669, 0.0118], ["C", 0.3378, 0.0047, 0.0125], ["C", 0.171, 0.1681, 0.0129], ["C", 0.3343, 0.5014, 0.0142], ["C", 0.5007, 0.8327, 0.0142], ["C", 0.5026, 0.3356, 0.0152], ["C", 0.6717, 0.6718, 0.0143], ["C", 0.8389, 0.0042, 0.0147], ["C", 0.6685, 0.1691, 0.0143], ["C", 0.836, 0.5033, 0.0148], ["C", 0.004, 0.8357, 0.0146], ["C", 0.0013, 0.3351, 0.0138], ["Si", 0.1669, 0.6671, 0.0556], ["Si", 0.3338, 0.001, 0.0559], ["Si", 0.1676, 0.1669, 0.0559], ["Si", 0.333, 0.5003, 0.0565], ["Si", 0.4996, 0.8327, 0.0566], ["Si", 0.4999, 0.333, 0.057], ["Si", 0.6679, 0.6678, 0.0568], ["Si", 0.8347, 0.001, 0.0568], ["Si", 0.667, 0.1671, 0.0567], ["Si", 0.834, 0.5006, 0.0568], ["Si", 0.0008, 0.8337, 0.0566], ["Si", 0.0001, 0.3336, 0.0563], ["C", 0.1667, 0.5, 0.0707], ["C", 0.3333, 0.8333, 0.0707], ["C", 0.1667, 1.0, 0.0707], ["C", 0.3333, 0.3333, 0.0707], ["C", 0.5, 0.6667, 0.0707], ["C", 0.5, 0.1667, 0.0707], ["C", 0.6667, 0.5, 0.0707], ["C", 0.8333, 0.8333, 0.0707], ["C", 0.6667, 1.0, 0.0707], ["C", 0.8333, 0.3333, 0.0707], ["C", 0.0, 0.6667, 0.0707], ["C", 0.0, 0.1667, 0.0707], ["Si", 0.1667, 0.5, 0.1133], ["Si", 0.3333, 0.8333, 0.1133], ["Si", 0.1667, 1.0, 0.1133], ["Si", 0.3333, 0.3333, 0.1133], ["Si", 0.5, 0.6667, 0.1133], ["Si", 0.5, 0.1667, 0.1133], ["Si", 0.6667, 0.5, 0.1133], ["Si", 0.8333, 0.8333, 0.1133], ["Si", 0.6667, 1.0, 0.1133], ["Si", 0.8333, 0.3333, 0.1133], ["Si", 0.0, 0.6667, 0.1133], ["Si", 0.0, 0.1667, 0.1133], ["C", 0.1667, 0.6667, 0.1274], ["C", 0.3333, 0.0, 0.1274], ["C", 0.1667, 0.1667, 0.1274], ["C", 0.3333, 0.5, 0.1274], ["C", 0.5, 0.8333, 0.1274], ["C", 0.5, 0.3333, 0.1274], ["C", 0.6667, 0.6667, 0.1274], ["C", 0.8333, 0.0, 0.1274], ["C", 0.6667, 0.1667, 0.1274], ["C", 0.8333, 0.5, 0.1274], ["C", 0.0, 0.8333, 0.1274], ["C", 0.0, 0.3333, 0.1274], ["Si", 0.1667, 0.6667, 0.1699], ["Si", 0.3333, 0.0, 0.1699], ["Si", 0.1667, 0.1667, 0.1699], ["Si", 0.3333, 0.5, 0.1699], ["Si", 0.5, 0.8333, 0.1699], ["Si", 0.5, 0.3333, 0.1699], ["Si", 0.6667, 0.6667, 0.1699], ["Si", 0.8333, 0.0, 0.1699], ["Si", 0.6667, 0.1667, 0.1699], ["Si", 0.8333, 0.5, 0.1699], ["Si", 0.0, 0.8333, 0.1699], ["Si", 0.0, 0.3333, 0.1699], ["C", 1.0, 0.5, 0.1839], ["C", 0.1667, 0.8333, 0.1839], ["C", 0.0, 0.0, 0.1839], ["C", 0.1667, 0.3333, 0.1839], ["C", 0.3333, 0.6667, 0.1839], ["C", 0.3333, 0.1667, 0.1839], ["C", 0.5, 0.5, 0.1839], ["C", 0.6667, 0.8333, 0.1839], ["C", 0.5, 1.0, 0.1839], ["C", 0.6667, 0.3333, 0.1839], ["C", 0.8333, 0.6667, 0.1839], ["C", 0.8333, 0.1667, 0.1839], ["Si", 1.0, 0.5, 0.2265], ["Si", 0.1667, 0.8333, 0.2265], ["Si", 0.0, 0.0, 0.2265], ["Si", 0.1667, 0.3333, 0.2265], ["Si", 0.3333, 0.6667, 0.2265], ["Si", 0.3333, 0.1667, 0.2265], ["Si", 0.5, 0.5, 0.2265], ["Si", 0.6667, 0.8333, 0.2265], ["Si", 0.5, 1.0, 0.2265], ["Si", 0.6667, 0.3333, 0.2265], ["Si", 0.8333, 0.6667, 0.2265], ["Si", 0.8333, 0.1667, 0.2265], ["C", 0.1667, 0.6667, 0.2407], ["C", 0.3333, 0.0, 0.2407], ["C", 0.1667, 0.1667, 0.2407], ["C", 0.3333, 0.5, 0.2407], ["C", 0.5, 0.8333, 0.2407], ["C", 0.5, 0.3333, 0.2407], ["C", 0.6667, 0.6667, 0.2407], ["C", 0.8333, 0.0, 0.2407], ["C", 0.6667, 0.1667, 0.2407], ["C", 0.8333, 0.5, 0.2407], ["C", 0.0, 0.8333, 0.2407], ["C", 0.0, 0.3333, 0.2407], ["H", 0.1667, 0.6667, 0.2648], ["H", 0.3333, 0.0, 0.2648], ["H", 0.1667, 0.1667, 0.2648], ["H", 0.3333, 0.5, 0.2648], ["H", 0.5, 0.8333, 0.2648], ["H", 0.5, 0.3333, 0.2648], ["H", 0.6667, 0.6667, 0.2648], ["H", 0.8333, 0.0, 0.2648], ["H", 0.6667, 0.1667, 0.2648], ["H", 0.8333, 0.5, 0.2648], ["H", 0.0, 0.8333, 0.2648], ["H", 0.0, 0.3333, 0.2648], ["O", 0.3918, 0.938, 0.7118], ["O", 0.1633, 0.3787, 0.7431], ["Er", 0.5796, 0.6848, 0.7588], ["Ta", 0.4855, 0.3576, 0.6804], ["O", 0.0527, 0.0855, 0.7095], ["Ta", 0.2621, 0.1001, 0.8683], ["O", 0.1615, 0.3304, 0.963], ["O", 0.3836, 0.2228, 0.9001], ["O", 0.7094, 0.7949, 0.8661], ["O", 0.3864, 0.0277, 0.8619], ["O", 0.2874, 0.1059, 0.7358], ["Ta", 0.9231, 0.6269, 0.7515], ["O", 0.3332, 0.3385, 0.7062], ["O", 0.8283, 0.1572, 0.6513], ["O", 0.3748, 0.636, 0.8713], ["O", 0.0715, 0.0983, 0.8683], ["O", 0.6479, 0.847, 0.6532], ["O", 0.0095, 0.7847, 0.7129], ["O", 0.9838, 0.009, 0.6539], ["Ta", 0.3094, 0.7569, 0.7403], ["O", 0.8648, 0.5038, 0.7177], ["O", 0.7696, 0.0679, 0.8524], ["O", 0.9747, 0.4829, 0.9622], ["O", 0.7718, 0.6751, 0.7435], ["O", 0.8222, 0.1595, 0.9633], ["Er", 0.1929, 0.9718, 0.6889], ["O", 0.3541, 0.6863, 0.6556], ["Ta", 0.1861, 0.2197, 0.7357], ["Ta", 0.8724, 0.991, 0.8751], ["Ta", 0.0462, 0.9764, 0.8004], ["O", 0.558, 0.8156, 0.915], ["O", 0.3642, 0.1964, 0.9607], ["O", 0.5319, 0.2323, 0.7064], ["Er", 0.1436, 0.4729, 0.7856], ["O", 0.1703, 0.8593, 0.9616], ["O", 0.1322, 0.1478, 0.7775], ["O", 0.1627, 0.9579, 0.829], ["Ta", 0.5109, 0.8626, 0.6801], ["Ta", 0.694, 0.9468, 0.8101], ["O", 0.1741, 0.6749, 0.8334], ["O", 0.1685, 0.3363, 0.6524], ["O", 0.3304, 0.2345, 0.8345], ["Ta", 0.1454, 0.5199, 0.8578], ["O", 0.3791, 0.4783, 0.9153], ["Er", 0.7221, 0.2349, 0.8685], ["Er", 0.373, 0.0165, 0.9281], ["O", 0.9487, 0.3912, 0.8575], ["O", 0.8326, 0.6786, 0.655], ["Ta", 0.8193, 0.494, 0.9346], ["O", 0.4858, 0.9899, 0.6531], ["Ta", 0.539, 0.6743, 0.8474], ["O", 0.163, 0.9651, 0.905], ["O", 0.4743, 0.4634, 0.7829], ["O", 0.7949, 0.8615, 0.7002], ["Ta", 0.7317, 0.2754, 0.788], ["Ta", 0.3538, 0.6655, 0.9177], ["Ta", 0.8772, 0.0631, 0.6838], ["O", 0.6999, 0.9302, 0.7696], ["Ta", 0.467, 0.1096, 0.7434], ["O", 0.2991, 0.7986, 0.9122], ["Er", 0.0069, 0.3211, 0.9315], ["O", 0.3399, 0.659, 0.9613], ["O", 0.6473, 0.4732, 0.9149], ["O", 0.3678, 0.9305, 0.7685], ["O", 0.9816, 0.4708, 0.6561], ["O", 0.6809, 0.8658, 0.9651], ["O", 0.8538, 0.6742, 0.9636], ["O", 0.8084, 0.4832, 0.7794], ["O", 0.9963, 0.8209, 0.7772], ["O", 0.6468, 0.3381, 0.6543], ["O", 0.6269, 0.5279, 0.6994], ["Er", 0.145, 0.4614, 0.6861], ["O", 0.6757, 0.3563, 0.9646], ["O", 0.5949, 0.0904, 0.9101], ["O", 0.4942, 0.2226, 0.7798], ["O", 0.6316, 0.7307, 0.8077], ["O", 0.6217, 0.0841, 0.8075], ["O", 0.5413, 0.4999, 0.8448], ["O", 0.5173, 0.9974, 0.9635], ["O", 0.8512, 0.0978, 0.9084], ["O", 0.9467, 0.2492, 0.7017], ["O", 0.6591, 0.3311, 0.8268], ["O", 0.9998, 0.9798, 0.9631], ["O", 0.1638, 0.8399, 0.653], ["Ta", 0.4597, 0.3819, 0.9316], ["Ta", 0.8161, 0.7011, 0.6972], ["O", 0.8881, 0.9637, 0.8216], ["O", 0.831, 0.3581, 0.9111], ["O", 0.6793, 0.1981, 0.7476], ["O", 0.154, 0.5077, 0.9031], ["Ta", 0.4974, 0.3599, 0.8131], ["Er", 0.7669, 0.2943, 0.6917], ["Er", 0.3416, 0.8929, 0.8203], ["O", 0.1125, 0.6524, 0.764], ["O", 0.1896, 0.6542, 0.7097], ["O", 0.4841, 0.4838, 0.6506], ["O", 0.5092, 0.4989, 0.9663], ["Ta", 0.008, 0.8479, 0.9328], ["O", 0.5056, 0.8346, 0.831], ["O", 0.4734, 0.7481, 0.7172], ["O", 0.8842, 0.8773, 0.9079], ["Ta", 0.6708, 0.9955, 0.9349], ["O", 0.9104, 0.297, 0.7921], ["O", 0.961, 0.6651, 0.9149], ["O", 0.3598, 0.6608, 0.7702], ["O", 0.3385, 0.1747, 0.6551], ["O", 0.206, 0.4342, 0.8297], ["O", 0.6825, 0.0274, 0.6969]]}, "structure_after_r2scan": {"lattice_angstrom": [[9.228, 5.328, 0.0], [-9.228, 5.328, 0.0], [0.0, 0.0, 44.463]], "sites_fractional": [["Si", 0.9938, 0.493, 0.6186], ["Si", 0.1632, 0.8316, 0.6169], ["Si", 0.9951, 0.0001, 0.6162], ["Si", 0.165, 0.333, 0.6168], ["Si", 0.3338, 0.6679, 0.6174], ["Si", 0.3299, 0.1643, 0.6173], ["Si", 0.4942, 0.4965, 0.6148], ["Si", 0.6616, 0.8336, 0.6156], ["Si", 0.4951, 0.9979, 0.616], ["Si", 0.6615, 0.3328, 0.6168], ["Si", 0.8319, 0.6677, 0.6172], ["Si", 0.8311, 0.1649, 0.6148], ["C", 0.1631, 0.6629, 0.6041], ["C", 0.3303, 0.9992, 0.6025], ["C", 0.1646, 0.1652, 0.6029], ["C", 0.3308, 0.5011, 0.6022], ["C", 0.4967, 0.8331, 0.6016], ["C", 0.496, 0.3303, 0.6019], ["C", 0.664, 0.6663, 0.6032], ["C", 0.8291, 0.9976, 0.6015], ["C", 0.6633, 0.1665, 0.6029], ["C", 0.8305, 0.4995, 0.6037], ["C", 0.997, 0.8333, 0.6027], ["C", 0.9976, 0.3315, 0.602], ["Si", 0.1659, 0.6653, 0.5607], ["Si", 0.3328, 0.0001, 0.56], ["Si", 0.1665, 0.1663, 0.5601], ["Si", 0.3325, 0.5004, 0.5598], ["Si", 0.499, 0.833, 0.5595], ["Si", 0.499, 0.3321, 0.5596], ["Si", 0.6664, 0.6668, 0.56], ["Si", 0.8327, 0.9994, 0.5594], ["Si", 0.6658, 0.1668, 0.5599], ["Si", 0.8331, 0.4999, 0.5604], ["Si", 0.9995, 0.8333, 0.5601], ["Si", 0.9999, 0.3334, 0.5599], ["C", 0.1667, 0.5, 0.5457], ["C", 0.3333, 0.8333, 0.5457], ["C", 0.1667, 1.0, 0.5457], ["C", 0.3333, 0.3333, 0.5457], ["C", 0.5, 0.6667, 0.5457], ["C", 0.5, 0.1667, 0.5457], ["C", 0.6667, 0.5, 0.5457], ["C", 0.8333, 0.8333, 0.5457], ["C", 0.6667, 1.0, 0.5457], ["C", 0.8333, 0.3333, 0.5457], ["C", 0.0, 0.6667, 0.5457], ["C", 0.0, 0.1667, 0.5457], ["Si", 0.1667, 0.5, 0.5031], ["Si", 0.3333, 0.8333, 0.5031], ["Si", 0.1667, 1.0, 0.5031], ["Si", 0.3333, 0.3333, 0.5031], ["Si", 0.5, 0.6667, 0.5031], ["Si", 0.5, 0.1667, 0.5031], ["Si", 0.6667, 0.5, 0.5031], ["Si", 0.8333, 0.8333, 0.5031], ["Si", 0.6667, 1.0, 0.5031], ["Si", 0.8333, 0.3333, 0.5031], ["Si", 0.0, 0.6667, 0.5031], ["Si", 0.0, 0.1667, 0.5031], ["C", 0.1667, 0.6667, 0.4889], ["C", 0.3333, 0.0, 0.4889], ["C", 0.1667, 0.1667, 0.4889], ["C", 0.3333, 0.5, 0.4889], ["C", 0.5, 0.8333, 0.4889], ["C", 0.5, 0.3333, 0.4889], ["C", 0.6667, 0.6667, 0.4889], ["C", 0.8333, 0.0, 0.4889], ["C", 0.6667, 0.1667, 0.4889], ["C", 0.8333, 0.5, 0.4889], ["C", 0.0, 0.8333, 0.4889], ["C", 0.0, 0.3333, 0.4889], ["Si", 0.1667, 0.6667, 0.4464], ["Si", 0.3333, 0.0, 0.4464], ["Si", 0.1667, 0.1667, 0.4464], ["Si", 0.3333, 0.5, 0.4464], ["Si", 0.5, 0.8333, 0.4464], ["Si", 0.5, 0.3333, 0.4464], ["Si", 0.6667, 0.6667, 0.4464], ["Si", 0.8333, 0.0, 0.4464], ["Si", 0.6667, 0.1667, 0.4464], ["Si", 0.8333, 0.5, 0.4464], ["Si", 0.0, 0.8333, 0.4464], ["Si", 0.0, 0.3333, 0.4464], ["C", 1.0, 0.5, 0.4324], ["C", 0.1667, 0.8333, 0.4324], ["C", 0.0, 0.0, 0.4324], ["C", 0.1667, 0.3333, 0.4324], ["C", 0.3333, 0.6667, 0.4324], ["C", 0.3333, 0.1667, 0.4324], ["C", 0.5, 0.5, 0.4324], ["C", 0.6667, 0.8333, 0.4324], ["C", 0.5, 1.0, 0.4324], ["C", 0.6667, 0.3333, 0.4324], ["C", 0.8333, 0.6667, 0.4324], ["C", 0.8333, 0.1667, 0.4324], ["Si", 1.0, 0.5, 0.3898], ["Si", 0.1667, 0.8333, 0.3898], ["Si", 0.0, 0.0, 0.3898], ["Si", 0.1667, 0.3333, 0.3898], ["Si", 0.3333, 0.6667, 0.3898], ["Si", 0.3333, 0.1667, 0.3898], ["Si", 0.5, 0.5, 0.3898], ["Si", 0.6667, 0.8333, 0.3898], ["Si", 0.5, 1.0, 0.3898], ["Si", 0.6667, 0.3333, 0.3898], ["Si", 0.8333, 0.6667, 0.3898], ["Si", 0.8333, 0.1667, 0.3898], ["C", 0.1667, 0.6667, 0.3756], ["C", 0.3333, 0.0, 0.3756], ["C", 0.1667, 0.1667, 0.3756], ["C", 0.3333, 0.5, 0.3756], ["C", 0.5, 0.8333, 0.3756], ["C", 0.5, 0.3333, 0.3756], ["C", 0.6667, 0.6667, 0.3756], ["C", 0.8333, 0.0, 0.3756], ["C", 0.6667, 0.1667, 0.3756], ["C", 0.8333, 0.5, 0.3756], ["C", 0.0, 0.8333, 0.3756], ["C", 0.0, 0.3333, 0.3756], ["H", 0.1667, 0.6667, 0.3516], ["H", 0.3333, 0.0, 0.3516], ["H", 0.1667, 0.1667, 0.3516], ["H", 0.3333, 0.5, 0.3516], ["H", 0.5, 0.8333, 0.3516], ["H", 0.5, 0.3333, 0.3516], ["H", 0.6667, 0.6667, 0.3516], ["H", 0.8333, 0.0, 0.3516], ["H", 0.6667, 0.1667, 0.3516], ["H", 0.8333, 0.5, 0.3516], ["H", 0.0, 0.8333, 0.3516], ["H", 0.0, 0.3333, 0.3516], ["Si", 0.9977, 0.4972, 0.9992], ["Si", 0.1696, 0.8373, 0.9985], ["Si", 0.0025, 0.9982, 0.9996], ["Si", 0.1677, 0.3321, 0.999], ["Si", 0.3365, 0.6642, 0.9984], ["Si", 0.3404, 0.1724, 0.9982], ["Si", 0.5033, 0.5011, 0.0021], ["Si", 0.6713, 0.8376, 0.0007], ["Si", 0.5046, 0.9986, 0.0004], ["Si", 0.6687, 0.3366, 0.0008], ["Si", 0.8381, 0.6689, 0.0006], ["Si", 0.8341, 0.1657, 0.0002], ["C", 0.1683, 0.667, 0.0114], ["C", 0.3377, 0.0026, 0.0124], ["C", 0.1704, 0.1664, 0.0127], ["C", 0.3341, 0.4994, 0.014], ["C", 0.5005, 0.8312, 0.0141], ["C", 0.5022, 0.3338, 0.015], ["C", 0.671, 0.6699, 0.0139], ["C", 0.8384, 0.0025, 0.0145], ["C", 0.6684, 0.1677, 0.0139], ["C", 0.8357, 0.5016, 0.0146], ["C", 0.0038, 0.834, 0.0145], ["C", 0.0009, 0.3333, 0.0136], ["Si", 0.1667, 0.6666, 0.0556], ["Si", 0.3339, 0.0007, 0.0559], ["Si", 0.1675, 0.1665, 0.0559], ["Si", 0.3329, 0.4998, 0.0564], ["Si", 0.4996, 0.8324, 0.0565], ["Si", 0.4998, 0.3326, 0.0569], ["Si", 0.6677, 0.6676, 0.0566], ["Si", 0.8347, 0.0007, 0.0567], ["Si", 0.6669, 0.1668, 0.0565], ["Si", 0.8339, 0.5003, 0.0568], ["Si", 0.0008, 0.8333, 0.0566], ["Si", 0.9999, 0.3331, 0.0563], ["C", 0.1667, 0.5, 0.0707], ["C", 0.3333, 0.8333, 0.0707], ["C", 0.1667, 1.0, 0.0707], ["C", 0.3333, 0.3333, 0.0707], ["C", 0.5, 0.6667, 0.0707], ["C", 0.5, 0.1667, 0.0707], ["C", 0.6667, 0.5, 0.0707], ["C", 0.8333, 0.8333, 0.0707], ["C", 0.6667, 1.0, 0.0707], ["C", 0.8333, 0.3333, 0.0707], ["C", 0.0, 0.6667, 0.0707], ["C", 0.0, 0.1667, 0.0707], ["Si", 0.1667, 0.5, 0.1133], ["Si", 0.3333, 0.8333, 0.1133], ["Si", 0.1667, 1.0, 0.1133], ["Si", 0.3333, 0.3333, 0.1133], ["Si", 0.5, 0.6667, 0.1133], ["Si", 0.5, 0.1667, 0.1133], ["Si", 0.6667, 0.5, 0.1133], ["Si", 0.8333, 0.8333, 0.1133], ["Si", 0.6667, 1.0, 0.1133], ["Si", 0.8333, 0.3333, 0.1133], ["Si", 0.0, 0.6667, 0.1133], ["Si", 0.0, 0.1667, 0.1133], ["C", 0.1667, 0.6667, 0.1274], ["C", 0.3333, 0.0, 0.1274], ["C", 0.1667, 0.1667, 0.1274], ["C", 0.3333, 0.5, 0.1274], ["C", 0.5, 0.8333, 0.1274], ["C", 0.5, 0.3333, 0.1274], ["C", 0.6667, 0.6667, 0.1274], ["C", 0.8333, 0.0, 0.1274], ["C", 0.6667, 0.1667, 0.1274], ["C", 0.8333, 0.5, 0.1274], ["C", 0.0, 0.8333, 0.1274], ["C", 0.0, 0.3333, 0.1274], ["Si", 0.1667, 0.6667, 0.1699], ["Si", 0.3333, 0.0, 0.1699], ["Si", 0.1667, 0.1667, 0.1699], ["Si", 0.3333, 0.5, 0.1699], ["Si", 0.5, 0.8333, 0.1699], ["Si", 0.5, 0.3333, 0.1699], ["Si", 0.6667, 0.6667, 0.1699], ["Si", 0.8333, 0.0, 0.1699], ["Si", 0.6667, 0.1667, 0.1699], ["Si", 0.8333, 0.5, 0.1699], ["Si", 0.0, 0.8333, 0.1699], ["Si", 0.0, 0.3333, 0.1699], ["C", 1.0, 0.5, 0.1839], ["C", 0.1667, 0.8333, 0.1839], ["C", 0.0, 0.0, 0.1839], ["C", 0.1667, 0.3333, 0.1839], ["C", 0.3333, 0.6667, 0.1839], ["C", 0.3333, 0.1667, 0.1839], ["C", 0.5, 0.5, 0.1839], ["C", 0.6667, 0.8333, 0.1839], ["C", 0.5, 1.0, 0.1839], ["C", 0.6667, 0.3333, 0.1839], ["C", 0.8333, 0.6667, 0.1839], ["C", 0.8333, 0.1667, 0.1839], ["Si", 1.0, 0.5, 0.2265], ["Si", 0.1667, 0.8333, 0.2265], ["Si", 0.0, 0.0, 0.2265], ["Si", 0.1667, 0.3333, 0.2265], ["Si", 0.3333, 0.6667, 0.2265], ["Si", 0.3333, 0.1667, 0.2265], ["Si", 0.5, 0.5, 0.2265], ["Si", 0.6667, 0.8333, 0.2265], ["Si", 0.5, 1.0, 0.2265], ["Si", 0.6667, 0.3333, 0.2265], ["Si", 0.8333, 0.6667, 0.2265], ["Si", 0.8333, 0.1667, 0.2265], ["C", 0.1667, 0.6667, 0.2407], ["C", 0.3333, 0.0, 0.2407], ["C", 0.1667, 0.1667, 0.2407], ["C", 0.3333, 0.5, 0.2407], ["C", 0.5, 0.8333, 0.2407], ["C", 0.5, 0.3333, 0.2407], ["C", 0.6667, 0.6667, 0.2407], ["C", 0.8333, 0.0, 0.2407], ["C", 0.6667, 0.1667, 0.2407], ["C", 0.8333, 0.5, 0.2407], ["C", 0.0, 0.8333, 0.2407], ["C", 0.0, 0.3333, 0.2407], ["H", 0.1667, 0.6667, 0.2648], ["H", 0.3333, 0.0, 0.2648], ["H", 0.1667, 0.1667, 0.2648], ["H", 0.3333, 0.5, 0.2648], ["H", 0.5, 0.8333, 0.2648], ["H", 0.5, 0.3333, 0.2648], ["H", 0.6667, 0.6667, 0.2648], ["H", 0.8333, 0.0, 0.2648], ["H", 0.6667, 0.1667, 0.2648], ["H", 0.8333, 0.5, 0.2648], ["H", 0.0, 0.8333, 0.2648], ["H", 0.0, 0.3333, 0.2648], ["O", 0.3917, 0.926, 0.7118], ["O", 0.158, 0.363, 0.7435], ["Er", 0.5825, 0.6677, 0.7591], ["Ta", 0.4887, 0.3494, 0.6803], ["O", 0.0583, 0.0806, 0.7082], ["Ta", 0.2643, 0.088, 0.8682], ["O", 0.1588, 0.3278, 0.9628], ["O", 0.3855, 0.2121, 0.8997], ["O", 0.7112, 0.7874, 0.865], ["O", 0.3845, 0.0117, 0.8615], ["O", 0.2883, 0.092, 0.7361], ["Ta", 0.9234, 0.607, 0.751], ["O", 0.3428, 0.3307, 0.708], ["O", 0.8269, 0.155, 0.6516], ["O", 0.3788, 0.6273, 0.8717], ["O", 0.0706, 0.0831, 0.8671], ["O", 0.6508, 0.8443, 0.6531], ["O", 0.0145, 0.7748, 0.7115], ["O", 0.9804, 0.0068, 0.6532], ["Ta", 0.3146, 0.7412, 0.7407], ["O", 0.8759, 0.4837, 0.7179], ["O", 0.7688, 0.057, 0.8508], ["O", 0.9735, 0.4781, 0.9619], ["O", 0.7748, 0.6587, 0.7424], ["O", 0.8231, 0.1574, 0.9627], ["Er", 0.2042, 0.965, 0.6895], ["O", 0.3568, 0.6851, 0.6551], ["Ta", 0.1885, 0.2099, 0.7355], ["Ta", 0.8727, 0.9845, 0.8749], ["Ta", 0.047, 0.9585, 0.7995], ["O", 0.5606, 0.8129, 0.9145], ["O", 0.3633, 0.1888, 0.9605], ["O", 0.5285, 0.2157, 0.706], ["Er", 0.1452, 0.4586, 0.7854], ["O", 0.1718, 0.8572, 0.9613], ["O", 0.131, 0.1296, 0.7768], ["O", 0.1676, 0.9463, 0.8279], ["Ta", 0.5091, 0.8527, 0.6797], ["Ta", 0.6944, 0.928, 0.8093], ["O", 0.1791, 0.6659, 0.8336], ["O", 0.1695, 0.3391, 0.6528], ["O", 0.3357, 0.2247, 0.8348], ["Ta", 0.1531, 0.5114, 0.8577], ["O", 0.3796, 0.4685, 0.9151], ["Er", 0.7334, 0.2251, 0.8698], ["Er", 0.3712, 0.0093, 0.9284], ["O", 0.9572, 0.3774, 0.8573], ["O", 0.8345, 0.6779, 0.6544], ["Ta", 0.8189, 0.4909, 0.9343], ["O", 0.4873, 0.9851, 0.6533], ["Ta", 0.5402, 0.6597, 0.8474], ["O", 0.1633, 0.9575, 0.9053], ["O", 0.4844, 0.4483, 0.7826], ["O", 0.7985, 0.8559, 0.7005], ["Ta", 0.734, 0.2578, 0.7879], ["Ta", 0.3571, 0.6617, 0.9181], ["Ta", 0.8766, 0.0557, 0.6835], ["O", 0.7033, 0.9094, 0.7689], ["Ta", 0.4664, 0.0952, 0.7435], ["O", 0.3011, 0.7933, 0.9119], ["Er", 0.0062, 0.3201, 0.9321], ["O", 0.342, 0.6567, 0.9613], ["O", 0.648, 0.4692, 0.9143], ["O", 0.3685, 0.9127, 0.7684], ["O", 0.98, 0.4691, 0.6552], ["O", 0.6799, 0.8628, 0.9647], ["O", 0.8548, 0.6715, 0.9633], ["O", 0.8057, 0.4657, 0.779], ["O", 0.0003, 0.8039, 0.7762], ["O", 0.6467, 0.3291, 0.6543], ["O", 0.6385, 0.5155, 0.6984], ["Er", 0.1234, 0.4497, 0.6855], ["O", 0.6737, 0.3539, 0.9641], ["O", 0.5923, 0.0852, 0.9098], ["O", 0.4941, 0.2035, 0.7807], ["O", 0.6286, 0.7119, 0.8072], ["O", 0.6207, 0.0628, 0.8049], ["O", 0.552, 0.4898, 0.8446], ["O", 0.5164, 0.9941, 0.963], ["O", 0.8499, 0.0997, 0.9066], ["O", 0.9427, 0.2406, 0.7018], ["O", 0.6638, 0.3106, 0.8273], ["O", 0.9996, 0.9774, 0.9629], ["O", 0.1634, 0.8391, 0.6529], ["Ta", 0.4611, 0.3744, 0.9318], ["Ta", 0.8228, 0.6977, 0.6967], ["O", 0.8883, 0.947, 0.8206], ["O", 0.8343, 0.3569, 0.9107], ["O", 0.6802, 0.1879, 0.7469], ["O", 0.1579, 0.5008, 0.9032], ["Ta", 0.5052, 0.3462, 0.8135], ["Er", 0.7562, 0.2729, 0.6915], ["Er", 0.345, 0.8817, 0.8205], ["O", 0.1141, 0.6323, 0.7636], ["O", 0.1996, 0.6481, 0.7089], ["O", 0.4829, 0.4763, 0.6512], ["O", 0.5085, 0.4944, 0.9658], ["Ta", 0.0076, 0.8441, 0.9334], ["O", 0.5032, 0.8159, 0.8297], ["O", 0.4823, 0.7433, 0.7177], ["O", 0.8838, 0.8763, 0.9084], ["Ta", 0.6708, 0.9937, 0.9351], ["O", 0.914, 0.2823, 0.7913], ["O", 0.9588, 0.6625, 0.9144], ["O", 0.3614, 0.637, 0.7692], ["O", 0.3374, 0.1679, 0.6553], ["O", 0.2155, 0.4286, 0.829], ["O", 0.6822, 0.0208, 0.6968]]}, "definitions": "The barrier for holes is the channel's valence edge less the insulator's, and that for electrons is the insulator's conduction edge less the channel's. By our own rule, the glass's valence edge passes over one filled level for every 20 anions, which in oxides usually puts it 0.2 to 0.7 eV under the highest, and with nitrogen can put it further. Its conduction edge passes over up to as many empty levels that are spread over fewer than ten atoms.", "run_times": ["r²SCAN and HSE06 on the channel's crystal in our DFT code (8 atoms): 8 s on 16 vCPUs (Intel Xeon).", "melt, quench and vibrations of the glass with PET-MAD, 6 runs (96 atoms): 1,854 to 4,961 s each on 4 vCPUs (AMD EPYC).", "r²SCAN relaxation of the glass in our DFT code, 6 runs (96 atoms): 198 to 1,386 s each on 16 vCPUs (Intel Xeon).", "levels of the glass in our DFT code, once with HSE06 and twice with dielectric-dependent PBE0, 6 runs (96 atoms): 283 to 347 s each on 16 vCPUs (AMD EPYC, Intel Xeon).", "melt and quench of the insulator on the channel with PET-MAD, 10 runs (276 atoms): 1,160 to 1,744 s each on 16 vCPUs (AMD EPYC, Intel Xeon).", "r²SCAN relaxation of the stack in our DFT code, 10 runs (372 atoms): 290 to 573 s each on 16 vCPUs (Intel Xeon)."]}